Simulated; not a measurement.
{"formula": "Fe(C4H4N8)(SCN)2·2H2O", "space_group": "P-1", "property": "Seebeck coefficient against doping and temperature", "of": {"carriers": "electrons"}, "method": {"name": "Boltzmann equation at a constant relaxation time, on HSE06's bands with spin–orbit coupling, as our own script fitted them to its levels and r²SCAN's", "program": "The DFT code and BoltzTraP2 26.3.1", "known_error": "In our tests on 16 doped crystals with gaps under 1 eV in r²SCAN, it missed 66 measured coefficients by 20 μV/K in the median, and nine in ten by under 70."}, "notes": ["BoltzTraP2 interpolated the bands from 142 k-points that symmetry leaves distinct, and misses further points near the edges by about 1 meV.", "Each mass is that of one parabolic band with as many electrons and the same conductivity or Seebeck coefficient.", "The values without an axis are for grains of all orientations side by side. In so low a symmetry the axes are the conductivity's principal ones, which are found anew at each doping and temperature.", "While one sign of carrier conducts, the coefficient depends on how the relaxation time changes with energy, and not on its length. The second set of values has scattering in proportion to the density of states, which in doped crystals missed measurements by more, nearly always falling short, and sometimes had the wrong sign.", "The highest power factor is sought among the dopings of 10¹⁷ to 10²¹ per cm³ that give the coefficient the carriers' own sign, and leave the Fermi level within 0.5 eV of the gap.", "Doping only moves the Fermi level in the static crystal's bands, which is crude at 10²¹ per cm³. Phonon drag and polarons are left out, and whether the crystal can be so doped or so heated isn't calculated."], "caution": "Some of these results are doubtful; see the notes after them.", "values": {"net_doping_per_cm3": [1e+18, 1e+19, 1e+20, 1e+21], "seebeck_coefficient_microvolt_per_K": {"300 K": [-718, -520, -322, -120], "600 K": [-743, -545, -345, -136], "900 K": [-748, -550, -351, -140]}, "seebeck_coefficient_with_scattering_by_density_of_states_microvolt_per_K": {"300 K": [-680, -482, -286, -100], "600 K": [-732, -533, -334, -130], "900 K": [-743, -546, -347, -139]}, "seebeck_coefficient_by_axis_microvolt_per_K": {"best conducting": {"300 K": [-720, -522, -323, -122], "600 K": [-744, -546, -346, -137], "900 K": [-748, -551, -351, -140]}, "second": {"300 K": [-715, -516, -318, -115], "600 K": [-741, -542, -343, -134], "900 K": [-747, -549, -350, -139]}, "third": {"300 K": [-720, -522, -324, -126], "600 K": [-749, -550, -351, -143], "900 K": [-743, -556, -356, -146]}}, "conductivity_over_relaxation_time_1e18_per_ohm_m_s": {"300 K": [0.0027, 0.027, 0.27, 2.2], "600 K": [0.0016, 0.016, 0.16, 1.3], "900 K": [0.0011, 0.011, 0.11, 0.91]}, "conductivity_over_relaxation_time_by_axis_1e18_per_ohm_m_s": {"best conducting": {"300 K": [0.005, 0.05, 0.49, 4.1], "600 K": [0.0029, 0.029, 0.29, 2.4], "900 K": [0.002, 0.02, 0.2, 1.7]}, "second": {"300 K": [0.0027, 0.027, 0.26, 2.1], "600 K": [0.0015, 0.015, 0.15, 1.2], "900 K": [0.001, 0.01, 0.1, 0.85]}, "third": {"300 K": [0.00057, 0.0057, 0.055, 0.45], "600 K": [0.00034, 0.0034, 0.033, 0.29], "900 K": [0.00024, 0.0024, 0.024, 0.2]}}, "undoped_seebeck_coefficient_microvolt_per_K": {"900 K": 412}, "undoped_seebeck_coefficient_with_scattering_by_density_of_states_microvolt_per_K": {"900 K": 442}, "undoped_seebeck_coefficient_by_axis_microvolt_per_K": {"best conducting": {"900 K": 750}, "second": {"900 K": -90}, "third": {"900 K": -96}}, "undoped_conductivity_over_relaxation_time_1e18_per_ohm_m_s": {"900 K": 6.3e-05}, "undoped_conductivity_over_relaxation_time_by_axis_1e18_per_ohm_m_s": {"best conducting": {"900 K": 0.00011}, "second": {"900 K": 5.1e-05}, "third": {"900 K": 2.5e-05}}, "undoped_carriers_of_each_sign_per_cm3": {"900 K": 1.9e+16}, "fermi_level_above_the_conduction_band_bottom_eV": {"300 K": [-0.17, -0.11, -0.05, 0.02], "600 K": [-0.38, -0.26, -0.14, -0.01], "900 K": [-0.6, -0.43, -0.25, -0.05]}, "conductivity_mass_in_electron_masses": {"300 K": [10, 10, 10, 13], "600 K": [18, 18, 18, 21], "900 K": [26, 26, 26, 31]}, "seebeck_mass_in_electron_masses": {"300 K": [5.7, 5.7, 5.6, 4.5], "600 K": [3.5, 3.5, 3.4, 2.7], "900 K": [2.4, 2.4, 2.4, 1.9]}, "highest_power_factor_over_relaxation_time_1e10_W_per_m_K2_s": {"300 K": 4.1, "600 K": 3.0, "900 K": 2.2}, "doping_at_that_power_factor_per_cm3": {"300 K": 4e+20, "600 K": 5e+20, "900 K": 5e+20}, "seebeck_coefficient_at_that_power_factor_microvolt_per_K": {"300 K": -192, "600 K": -202, "900 K": -203}, "gap_of_these_bands_eV": 1.83}, "structure": {"cell": {"a": 5.861, "b": 6.671, "c": 8.668, "alpha": 84.17, "beta": 82.53, "gamma": 70.99}, "sites": [["Fe", "1a", 0, 0, 0], ["C", "2i", 0.0681, 0.7643, 0.7222], ["C", "2i", 0.2396, 0.3575, 0.2497], ["C", "2i", 0.3174, 0.1649, 0.7449], ["O", "2i", 0.3054, 0.7701, 0.041], ["N", "2i", 0.0369, 0.353, 0.3462], ["N", "2i", 0.0559, 0.5608, 0.5139], ["N", "2i", 0.0624, 0.1729, 0.1467], ["N", "2i", 0.1742, 0.1158, 0.835], ["N", "2i", 0.2575, 0.249, 0.1295], ["H", "2i", 0.2295, 0.7998, 0.6717], ["H", "2i", 0.3614, 0.4392, 0.2735], ["H", "2i", 0.3279, 0.764, 0.1518], ["H", "2i", 0.4574, 0.7881, 0.9863], ["S", "2i", 0.4784, 0.7643, 0.3735]], "relaxed_in": "r²SCAN+rVV10", "starting_structure": "a measured one from the Crystallography Open Database"}, "ground_state": {"method": "r²SCAN+rVV10", "program": "dft", "energy_above_hull_meV_per_atom": 336, "magnetic_order": "none", "kind_of_order_is_decided_in_this_method": false}, "notes_on_the_results": {"notes": ["The electrons are so heavy that they may hop rather than move in bands, which the calculation assumes.", "The bands are r²SCAN's, corrected by a fit to HSE06's own levels at 49 k-points. Near the edges the fit misses a point that is left out of it by about 16 meV, on average.", "The bands have a gap of 1.83 eV, against a gap of 0.68 eV in r²SCAN with spin–orbit coupling.", "Within 0.3 eV of their bottom, the conduction bands have minima at the zone-boundary point k = (0.5, 0.5, 0) (one valley). Here k is in the reciprocal axes of the conventional cell. Near the valence band's top the fit misses one of HSE06's own levels by 68 meV. Valleys with a barrier of under 15 meV between them count as one.", "The undoped values hang on the gap, and the coefficient above all on the assumption that electrons and holes have the same relaxation time. At 900 K they hold only for a perfect crystal, since a real one's defects can outnumber so few carriers. At 900 K the coefficient can be tens of μV/K off, since the sums count no state over 18 kT from the Fermi level. At 300 and 600 K the gap is too wide for the sums to give them.", "The remaining notes are on the crystal's structure and ground state.", "Its volume ends 8% smaller than in the measured structure from which it began. The calculation leaves out thermal and zero-point expansion.", "An atom of Fe has a shortest bond of 1.90 Å, against 2.11 in the starting structure. So it may have ended in a lower spin state than the real crystal's, and then the structure, moments and gap aren't the real one's.", "With one of its ions in another spin state, the crystal lies about as low, and the real one may be in that state.", "At its size, the gap in r²SCAN+rVV10 is typically 20 to 40% too narrow, by our tests, and can be under half the real one."]}, "run_times": {"this_property": ["r²SCAN single point (29 atoms, 32 k-points): 11 s on 4 vCPUs (AMD EPYC).", "r²SCAN single point (29 atoms, 140 k-points): 12 s on 16 vCPUs (AMD EPYC).", "r²SCAN single point with band energies, 3 runs (29 atoms, 80 k-points): from 13 s (bands at 30 k-points) to 19 s (bands at 230 k-points) on 16 vCPUs (AMD EPYC), summing to 47 s.", "r²SCAN+SOC single point with band energies, 5 runs (29 atoms, 60 k-points): from 20 s (bands at 7 k-points) to 44 s (bands at 71 k-points) on 16 vCPUs (AMD EPYC), summing to 2.8 min.", "Gaussian-process model of a hybrid's correction to the bands, 4 runs: 1 s each on 4 vCPUs (Intel Xeon), summing to 4 s.", "HSE06+SOC single point with band energies, 3 runs (29 atoms, 12 k-points, light settings): from 98 s (bands at 12 k-points) to 1.9 min (bands at 18 k-points) on 16 vCPUs (AMD EPYC), summing to 5.3 min.", "BoltzTraP2, band interpolation and Boltzmann transport (29 atoms, 4 bands, 142 irreducible k-points): 3 s on 4 vCPUs (Intel Xeon).", "BoltzTraP2, band interpolation and search for valleys (29 atoms, 4 bands, 142 irreducible k-points): 2 s on 4 vCPUs (Intel Xeon).", "Together these used 2.4 vCPU-hours."]}}